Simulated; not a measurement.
{"material": "amorphous Al₀.₈Si₀.₂O₀.₉₇N₀.₄₂ on Si", "family": "amorphous insulators on silicon, germanium and other cubic channels", "design": {"channel": "Si", "host": "Al", "guest": "Si", "share": 0.2, "nitrogen": 0.3}, "what": "one cell of amorphous Al₀.₈Si₀.₂O₀.₉₇N₀.₄₂", "formula": "Al42N22O52Si11", "method": "Quenched from the melt with the learned potential PET-MAD, which also gave the vibrations, and relaxed with its cell in r²SCAN (our DFT code). The gap with vibrations is from one snapshot, so its difference from the gap at rest is noisy. A gap is at Γ. It passes over one filled level for every 20 anions, and up to as many empty ones that are spread over fewer than ten atoms. Our DFT code is version 0.2.0, and VASP is version 6.6.1, in our patched build r10. PET-MAD gives forces in two ways, as the gradient of its energy and by a quicker direct prediction, which needn't agree with it. This cell was quenched with the gradient, and the glasses in the method's own check against measurements with the direct forces. The optical permittivity is from r²SCAN in VASP.", "check_against_measurements": {"summary": "This method failed its check, against internal photoemission from one group on 12 channels and photoemission from seven groups on silicon. Between channels, a change in the insulator's conduction edge over the channel's valence edge was 0.68 eV off (root mean square), where 0.5 was allowed and predicting no change gives 0.70. A change of insulator was 0.69 eV off for electrons, against 0.64, and 0.87 for holes, against 0.92. Without silica, both were about twice as far off as predicting no change. Against internal photoemission, the conduction edges of insulators other than silica lay 0.5 eV too low on silicon, on average, and 0.5 eV too high on germanium. Barriers for holes were 0.7 eV too high on average, and Al₂O₃'s and HfO₂'s on silicon 0.9 to 2.3 eV too high. Nine of the alloy channels weren't compared, SiGe among them. The channel's gap, which the barrier for electrons subtracts, is unchecked, as are the density, the permittivity and the bonds.", "properties": {}}, "caveats": ["By our own rule, a cell is partly crystallised if its cations' strongest Bragg peak is over half a perfect crystal's. Glassy ones have 0.15 to 0.4 of it, and some lie between.", "The hybrid's gaps of these glasses can miss those of real films by about 2 eV either way. Silica's is 9.9 eV against a measured 8.9 (Afanas'ev and Stesmans, 2000)."], "quench_ps": 13.8, "partly_crystallised": false, "density_g_cm3": 2.747, "optical_permittivity_zz": 2.916, "gap_ev": {"r2scan": 3.705, "hse06": 4.585, "dielectric_dependent_pbe0": 6.156, "dielectric_dependent_pbe0_with_vibrations": 5.823}, "cations": {"Al": {"anions_around": 4.167, "median_bond_angstrom": 1.834}, "Si": {"anions_around": 4.0, "median_bond_angstrom": 1.663}}, "largest_force_left_ev_angstrom": 0.054, "structure_from_learned_potential": {"lattice_angstrom": [[11.616, 0.0, 0.0], [0.0, 11.616, 0.0], [0.0, 0.0, 11.616]], "sites_fractional": [["O", 0.2622, 0.9086, 0.2266], ["N", 0.3069, 0.4372, 0.5832], ["Si", 0.5143, 0.1143, 0.2304], ["O", 0.6753, 0.3907, 0.251], ["Al", 0.0326, 0.8961, 0.0709], ["Si", 0.0034, 0.3247, 0.4211], ["Si", 0.7444, 0.0915, 0.2284], ["Al", 0.2723, 0.1526, 0.471], ["Al", 0.4425, 0.7285, 0.4298], ["O", 0.6513, 0.2297, 0.7772], ["O", 0.3599, 0.055, 0.5397], ["O", 0.4997, 0.7507, 0.8718], ["Al", 0.5537, 0.327, 0.7158], ["Al", 0.8771, 0.8947, 0.2302], ["O", 0.1276, 0.6435, 0.8932], ["Al", 0.0359, 0.5474, 0.8163], ["O", 0.3876, 0.14, 0.1678], ["Si", 0.6097, 0.7041, 0.2115], ["N", 0.3745, 0.9098, 0.9899], ["Al", 0.024, 0.9361, 0.7869], ["N", 0.5069, 0.4387, 0.4153], ["O", 0.7472, 0.6912, 0.9541], ["O", 0.5515, 0.178, 0.3483], ["Al", 0.589, 0.518, 0.5362], ["O", 0.1433, 0.5148, 0.7033], ["O", 0.7482, 0.2241, 0.5648], ["Al", 0.1644, 0.1568, 0.7372], ["N", 0.872, 0.3369, 0.1291], ["N", 0.4513, 0.8956, 0.7057], ["O", 0.9878, 0.1879, 0.4616], ["O", 0.7506, 0.0565, 0.7268], ["Al", 0.3865, 0.1812, 0.8577], ["Al", 0.2661, 0.2154, 0.2468], ["O", 0.9823, 0.4357, 0.9086], ["O", 0.6117, 0.4485, 0.6631], ["N", 0.8664, 0.8431, 0.0837], ["Al", 0.8774, 0.537, 0.4383], ["Al", 0.1125, 0.4757, 0.2621], ["O", 0.364, 0.6925, 0.3048], ["O", 0.9559, 0.6519, 0.5111], ["N", 0.3051, 0.6558, 0.0938], ["O", 0.2424, 0.6378, 0.5155], ["Al", 0.3768, 0.969, 0.1453], ["O", 0.9317, 0.619, 0.7469], ["Al", 0.9563, 0.4596, 0.0615], ["Si", 0.766, 0.1985, 0.6986], ["N", 0.8722, 0.3847, 0.3849], ["O", 0.1043, 0.2983, 0.7654], ["Al", 0.3295, 0.4315, 0.4185], ["O", 0.4793, 0.2668, 0.5843], ["Al", 0.8337, 0.1582, 0.4623], ["O", 0.9997, 0.5632, 0.321], ["Al", 0.9661, 0.7187, 0.6473], ["O", 0.7892, 0.1986, 0.314], ["Al", 0.0247, 0.0392, 0.5447], ["Al", 0.144, 0.3722, 0.6352], ["O", 0.9156, 0.8555, 0.7071], ["O", 0.2022, 0.1038, 0.3402], ["O", 0.7286, 0.5771, 0.4756], ["O", 0.1619, 0.8735, 0.8398], ["O", 0.1124, 0.7662, 0.1115], ["N", 0.4976, 0.9731, 0.2396], ["N", 0.322, 0.6602, 0.7342], ["Al", 0.2419, 0.9676, 0.928], ["Al", 0.2421, 0.7568, 0.2236], ["N", 0.5923, 0.7612, 0.3506], ["N", 0.8888, 0.7963, 0.3468], ["Al", 0.5882, 0.9194, 0.3474], ["Al", 0.8045, 0.9391, 0.646], ["O", 0.1021, 0.4992, 0.111], ["N", 0.3322, 0.2749, 0.3857], ["N", 0.6605, 0.9273, 0.909], ["Al", 0.4585, 0.7337, 0.7088], ["Si", 0.4319, 0.9414, 0.5676], ["O", 0.022, 0.9531, 0.2228], ["Al", 0.4144, 0.7508, 0.0181], ["Al", 0.8178, 0.897, 0.4331], ["Al", 0.1439, 0.1564, 0.0108], ["N", 0.0607, 0.0536, 0.694], ["O", 0.2572, 0.5017, 0.3018], ["O", 0.9576, 0.9508, 0.9234], ["O", 0.7463, 0.8278, 0.5538], ["Si", 0.3541, 0.3083, 0.6449], ["O", 0.1159, 0.7673, 0.6469], ["O", 0.7793, 0.1201, 0.9485], ["Al", 0.0063, 0.7061, 0.3703], ["Al", 0.6582, 0.0842, 0.8625], ["O", 0.7436, 0.671, 0.1858], ["Al", 0.1442, 0.963, 0.3152], ["Al", 0.4904, 0.9261, 0.8599], ["O", 0.5497, 0.9424, 0.4922], ["N", 0.7407, 0.9714, 0.3084], ["O", 0.6347, 0.1391, 0.1552], ["Si", 0.2634, 0.5709, 0.6362], ["O", 0.094, 0.3362, 0.3169], ["N", 0.5498, 0.7611, 0.0946], ["N", 0.2437, 0.123, 0.8774], ["O", 0.1466, 0.765, 0.3541], ["N", 0.2342, 0.2281, 0.611], ["O", 0.1198, 0.942, 0.4705], ["O", 0.1892, 0.2382, 0.1222], ["O", 0.1427, 0.004, 0.0382], ["N", 0.8693, 0.0145, 0.5207], ["Al", 0.1522, 0.6343, 0.0443], ["Al", 0.3735, 0.5625, 0.2069], ["Al", 0.8108, 0.9568, 0.9745], ["O", 0.852, 0.076, 0.1402], ["Al", 0.1941, 0.7363, 0.7822], ["N", 0.4083, 0.3116, 0.7813], ["O", 0.5431, 0.5792, 0.2293], ["O", 0.8728, 0.2602, 0.7545], ["O", 0.0417, 0.3979, 0.5317], ["N", 0.526, 0.6694, 0.5624], ["O", 0.9206, 0.604, 0.064], ["O", 0.5015, 0.0871, 0.8707], ["Al", 0.6635, 0.7183, 0.4893], ["Al", 0.871, 0.1972, 0.0466], ["O", 0.0028, 0.2047, 0.9655], ["Si", 0.5491, 0.4445, 0.271], ["Al", 0.6295, 0.7782, 0.9582], ["Al", 0.1982, 0.7899, 0.507], ["Al", 0.4849, 0.2768, 0.4326], ["Al", 0.9806, 0.297, 0.8457], ["Si", 0.8221, 0.6995, 0.07], ["Si", 0.8058, 0.3402, 0.2614], ["O", 0.4355, 0.4131, 0.1964], ["O", 0.3501, 0.8366, 0.4985]]}, "structure_after_r2scan": {"lattice_angstrom": [[11.72, 0.063, 0.001], [0.063, 11.762, -0.038], [0.001, -0.038, 11.323]], "sites_fractional": [["O", 0.2635, 0.9061, 0.2291], ["N", 0.3088, 0.4348, 0.5875], ["Si", 0.514, 0.1126, 0.2247], ["O", 0.6745, 0.3927, 0.2464], ["Al", 0.0367, 0.8959, 0.0665], ["Si", 0.9998, 0.326, 0.4219], ["Si", 0.7404, 0.0945, 0.2315], ["Al", 0.2752, 0.1559, 0.4683], ["Al", 0.4446, 0.7293, 0.4305], ["O", 0.6515, 0.2296, 0.7858], ["O", 0.3523, 0.0516, 0.5385], ["O", 0.5019, 0.7472, 0.8694], ["Al", 0.5537, 0.3258, 0.7218], ["Al", 0.8799, 0.9089, 0.2264], ["O", 0.1224, 0.6456, 0.8918], ["Al", 0.0334, 0.5475, 0.816], ["O", 0.3894, 0.1399, 0.1591], ["Si", 0.6105, 0.7039, 0.2128], ["N", 0.3764, 0.9067, 0.9884], ["Al", 0.0285, 0.9375, 0.7844], ["N", 0.5074, 0.438, 0.4159], ["O", 0.7491, 0.6919, 0.9516], ["O", 0.5507, 0.1781, 0.3446], ["Al", 0.5889, 0.5193, 0.5398], ["O", 0.1439, 0.5132, 0.7057], ["O", 0.7461, 0.2249, 0.5678], ["Al", 0.1665, 0.156, 0.7349], ["N", 0.8723, 0.3342, 0.1269], ["N", 0.4424, 0.8947, 0.7092], ["O", 0.9833, 0.1891, 0.4564], ["O", 0.7499, 0.0582, 0.7293], ["Al", 0.3887, 0.1803, 0.8656], ["Al", 0.2709, 0.2176, 0.241], ["O", 0.9826, 0.4352, 0.9075], ["O", 0.6077, 0.4465, 0.6675], ["N", 0.8666, 0.8427, 0.0817], ["Al", 0.8749, 0.5388, 0.4365], ["Al", 0.1133, 0.4785, 0.2648], ["O", 0.3641, 0.6922, 0.3053], ["O", 0.9479, 0.6552, 0.5085], ["N", 0.3053, 0.6563, 0.0899], ["O", 0.2461, 0.6317, 0.515], ["Al", 0.3759, 0.9662, 0.1449], ["O", 0.93, 0.6203, 0.747], ["Al", 0.9555, 0.4603, 0.063], ["Si", 0.765, 0.1986, 0.7046], ["N", 0.8699, 0.3877, 0.3856], ["O", 0.1061, 0.2957, 0.7676], ["Al", 0.3313, 0.4314, 0.419], ["O", 0.4802, 0.2651, 0.5858], ["Al", 0.8324, 0.1585, 0.4642], ["O", 0.9965, 0.5643, 0.3198], ["Al", 0.9644, 0.7199, 0.6473], ["O", 0.7816, 0.2038, 0.3166], ["Al", 0.0237, 0.0383, 0.5409], ["Al", 0.1474, 0.3712, 0.6371], ["O", 0.9187, 0.8576, 0.7068], ["O", 0.2055, 0.1087, 0.3343], ["O", 0.7267, 0.5788, 0.4775], ["O", 0.1635, 0.8725, 0.8375], ["O", 0.1139, 0.7668, 0.1097], ["N", 0.4967, 0.9743, 0.2381], ["N", 0.3201, 0.6597, 0.738], ["Al", 0.2462, 0.9661, 0.9231], ["Al", 0.2408, 0.7567, 0.2236], ["N", 0.5922, 0.764, 0.3529], ["N", 0.892, 0.8068, 0.342], ["Al", 0.5863, 0.9206, 0.3488], ["Al", 0.8055, 0.9406, 0.6494], ["O", 0.1022, 0.5017, 0.1103], ["N", 0.3355, 0.2766, 0.3821], ["N", 0.6608, 0.9231, 0.9042], ["Al", 0.4541, 0.734, 0.7106], ["Si", 0.4243, 0.9402, 0.5688], ["O", 0.0263, 0.9567, 0.2176], ["Al", 0.4152, 0.7485, 0.0152], ["Al", 0.8148, 0.8993, 0.4322], ["Al", 0.1466, 0.1538, 0.0084], ["N", 0.0625, 0.0551, 0.6926], ["O", 0.2587, 0.5015, 0.3007], ["O", 0.9617, 0.9497, 0.9235], ["O", 0.744, 0.8317, 0.5562], ["Si", 0.3559, 0.3064, 0.6489], ["O", 0.1141, 0.7633, 0.643], ["O", 0.7822, 0.1092, 0.9542], ["Al", 0.0018, 0.7084, 0.3658], ["Al", 0.658, 0.0817, 0.8683], ["O", 0.7437, 0.6712, 0.1879], ["Al", 0.1464, 0.9712, 0.3108], ["Al", 0.4919, 0.9266, 0.8613], ["O", 0.5427, 0.9426, 0.4951], ["N", 0.735, 0.9757, 0.3113], ["O", 0.6341, 0.1355, 0.1489], ["Si", 0.2646, 0.5675, 0.6397], ["O", 0.0925, 0.3413, 0.3183], ["N", 0.5497, 0.7585, 0.0935], ["N", 0.2477, 0.12, 0.8748], ["O", 0.1449, 0.7548, 0.3539], ["N", 0.2373, 0.23, 0.6108], ["O", 0.1184, 0.9436, 0.4641], ["O", 0.1928, 0.2422, 0.1159], ["O", 0.1476, 0.0034, 0.0363], ["N", 0.8686, 0.0159, 0.5216], ["Al", 0.1526, 0.6342, 0.0438], ["Al", 0.3736, 0.5646, 0.2054], ["Al", 0.8124, 0.9484, 0.9672], ["O", 0.8558, 0.077, 0.153], ["Al", 0.1914, 0.735, 0.7821], ["N", 0.4098, 0.3088, 0.7881], ["O", 0.5446, 0.5816, 0.2335], ["O", 0.8706, 0.2595, 0.7614], ["O", 0.0386, 0.3937, 0.5381], ["N", 0.5261, 0.6701, 0.566], ["O", 0.9186, 0.6032, 0.0657], ["O", 0.5035, 0.0855, 0.8774], ["Al", 0.663, 0.7197, 0.4944], ["Al", 0.8753, 0.1905, 0.049], ["O", 0.0048, 0.1997, 0.9659], ["Si", 0.5498, 0.4475, 0.269], ["Al", 0.6303, 0.7757, 0.9553], ["Al", 0.1994, 0.7805, 0.5041], ["Al", 0.4865, 0.278, 0.4308], ["Al", 0.9827, 0.2962, 0.8476], ["Si", 0.823, 0.7011, 0.0712], ["Si", 0.8036, 0.3414, 0.2607], ["O", 0.4391, 0.4192, 0.189], ["O", 0.3472, 0.833, 0.5]]}, "run_times": ["r²SCAN and HSE06 on the channel's crystal in our DFT code (8 atoms): 26 s on 16 vCPUs (Intel Xeon).", "melt and quench of the insulator on the channel with PET-MAD, 10 runs (245 atoms): 683 to 1,136 s each on 16 vCPUs (AMD EPYC, Intel Xeon).", "r²SCAN relaxation of the stack in our DFT code, 10 runs (245 atoms): 133 to 313 s each on 16 vCPUs (Intel Xeon).", "melt, quench and vibrations of the glass with PET-MAD, on its energy's gradient, 6 runs (127 atoms): 3,241 to 4,919 s each on 4 vCPUs (AMD EPYC, Intel Xeon).", "r²SCAN relaxation of the glass in our DFT code, 6 runs (127 atoms): 77 to 167 s each on 16 vCPUs (AMD EPYC).", "levels of the glass in our DFT code, once with HSE06 and twice with dielectric-dependent PBE0, 6 runs (127 atoms): 122 to 222 s each on 16 vCPUs (AMD EPYC, Intel Xeon)."]}